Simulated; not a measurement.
{"formula": "CrSe2", "space_group": "P-3m1", "property": "plasma frequency and Fermi velocity", "method": {"name": "r²SCAN+rVV10", "program": "The DFT code and BoltzTraP2 26.3.1", "known_error": "In our tests on 28 metals, its plasma frequencies missed the measured ones by 13% in the median and were mostly too high, most of all in the magnets Fe and FeSn, at 1.7 and 2.6 times the measured."}, "notes": ["BoltzTraP2 interpolated the bands from 348 irreducible k-points. The sums over the Fermi surface are at 300 K, without spin–orbit coupling. The plasma frequency is Drude's, unscreened. All electrons are taken to have one mean free path λ, which isn't calculated. Correlations that make electrons heavier are left out.", "These are the figures of the magnetic order that is given, and can change much with that order.", "The remaining notes are on the crystal's structure and ground state.", "Without a U, r²SCAN+rVV10 can turn an insulating sulfide or selenide with moments into a metal, as r²SCAN did GaV₄S₈ in our tests, though most such metals had no gap in HSE06 either.", "r²SCAN+rVV10 can give a metal moments that are too large, or that the real one lacks, and can choose the wrong order.", "r²SCAN's large moments on Cr made several metals' volumes over 5% too large in our tests."], "values": {"plasma_frequency_eV": 3.97, "rms_fermi_velocity_1e5_m_per_s": 4.97, "resistivity_times_mean_free_path_1e-16_ohm_m2": 16.1, "lowest_plasma_frequency_eV": 3.24, "highest_plasma_frequency_eV": 4.28, "resistivity_times_mean_free_path_along_best_axis_1e-16_ohm_m2": 13.8, "resistivity_times_mean_free_path_along_worst_axis_1e-16_ohm_m2": 24.4, "spin_polarisation_of_current_percent": 35}, "structure": {"cell": {"a": 3.516, "c": 5.675}, "sites": [["Cr", "1a", 0, 0, 0], ["Se", "2d", "1/3", "2/3", 0.2528]], "relaxed_in": "r²SCAN+rVV10", "starting_structure": "a calculated one from the Materials Project"}, "ground_state": {"method": "r²SCAN+rVV10", "program": "dft", "energy_above_hull_meV_per_atom": 43, "magnetic_order": "ferromagnetic"}, "notes_on_the_results": {"notes": ["The plasma frequency is 4.28 eV in the ab plane and 3.24 along c, with a root mean square of 3.97.", "The resistivity times λ is 13.8 × 10⁻¹⁶ Ω m² in the ab plane and 24.4 along c, with a harmonic mean of 16.1.", "The mean plasma frequency is 3.26 eV for the majority spin and 2.26 eV for the minority spin, which add in squares. In these sums the two spins have 0.38 and 0.12 states per eV and atom, with root-mean-square velocities of 4.68 and 5.81 × 10⁵ m/s. With one relaxation time, the current's spin polarisation is 35%, in favour of the majority spin."]}, "run_times": {"this_property": ["r²SCAN+rVV10 single point with band energies, 3 runs (3 atoms, 3,600 k-points, spin-polarised): from 14 s (bands at 348 k-points) to 30 s (bands at 320 k-points) on 16 vCPUs (AMD EPYC), summing to 64 s.", "BoltzTraP2, band interpolation and Boltzmann transport, 2 runs (3 atoms, 6 bands): 5 s (147 irreducible k-points) and 5 s (348 irreducible k-points) on 4 vCPUs (AMD EPYC).", "Together these used 18 vCPU-minutes."]}}